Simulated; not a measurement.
{"formula": "BaZn2(SeO3)2Cl2", "space_group": "R-3m", "property": "electric field gradients and quadrupole couplings", "method": {"name": "r²SCAN", "program": "dft", "known_error": "In our tests on 74 crystals, 83 quadrupole couplings of various elements lay typically 10% from the measured ones, and within 25% four times in five, though small ones can be far off."}, "notes": ["The gradients are for atoms at rest. Vzz is the tensor's principal value of largest size. A coupling is the size of eQVzz/h, for the isotope's tabulated quadrupole moment Q (Stone, IAEA, INDC(NDS)-0833, 2021).", "The remaining notes are on the crystal's structure and ground state.", "The gap in r²SCAN is typically 20 to 30% too narrow, by our tests."], "structure": {"cell": {"a": 5.512, "c": 24.672}, "sites": [["Ba", "3a", 0, 0, 0], ["Zn", "6c", 0, 0, 0.2327], ["Se", "6c", 0, 0, 0.4261], ["Cl", "6c", 0, 0, 0.1416], ["O", "18h", 0.1568, 0.8432, 0.3929]], "relaxed_in": "r²SCAN", "starting_structure": "a calculated one from the Open Quantum Materials Database"}, "values": {"sites": {"Ba": {"Vzz_1e21_V_per_m2": 5.8, "asymmetry": 0.0, "isotope": "137Ba", "quadrupole_coupling_size_MHz": 33.1, "highest_NQR_line_MHz": 16.5}, "Zn": {"Vzz_1e21_V_per_m2": -0.52, "asymmetry": 0.0, "isotope": "67Zn", "quadrupole_coupling_size_MHz": 1.53, "highest_NQR_line_MHz": 0.46}, "Se": {"Vzz_1e21_V_per_m2": -34.5, "asymmetry": 0.0}, "Cl": {"Vzz_1e21_V_per_m2": 12.1, "asymmetry": 0.0, "Vzz_axis": "along c (towards a neighbouring Zn)", "isotope": "35Cl", "quadrupole_coupling_size_MHz": 23.8, "highest_NQR_line_MHz": 11.9}, "O": {"Vzz_1e21_V_per_m2": 13.1, "asymmetry": 0.25, "isotope": "17O", "quadrupole_coupling_size_MHz": 8.13, "highest_NQR_line_MHz": 2.41}}}, "ground_state": {"method": "r²SCAN", "program": "dft", "energy_above_hull_meV_per_atom": 0, "magnetic_order": "none"}, "notes_on_the_results": {"notes": ["By Löwdin's projections, Cl's p orbital along the axis of Vzz holds 1.78 electrons, and the two across it 1.95 each on average. These counts move charge from anions to cations, so they compare only between sites with like neighbours, and to about 0.03 electron. In our tests an imbalance of under 0.2 electron followed the gradient poorly."]}, "run_times": {"this_property": ["r²SCAN single point with electric field gradients (13 atoms, 196 k-points): 12 s on 4 vCPUs (Intel Xeon).", "r²SCAN single point (13 atoms, 196 k-points): 14 s on 4 vCPUs (Intel Xeon).", "Together these used 1.7 vCPU-minutes."]}}